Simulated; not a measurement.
{"formula": "Zr6AgO", "space_group": "P-1", "property": "Bader charges", "method": {"name": "r²SCAN, with Bader's analysis of the density", "program": "our DFT code", "known_error": "In our tests on over 100 crystals, our DFT code's and VASP's mean charges of an element differed by 0.01 e in the median, and by about 0.3 e at most, in perchlorates, where our DFT code's match a calculation with all the electrons."}, "notes": ["Sites are numbered by element in the order of the structure's list, and are given only where an element's atoms differ by 0.05 e or more.", "A Bader charge is not an oxidation state: in a salt it's usually smaller, and in an alloy it also counts how the atoms share the space.", "Our own script averages the atoms' charges, and gives any maximum of the density on a bond between two like atoms of a non-metal or metalloid to those atoms.", "Electrons between the atoms, as in an electride, count as an atom's unless the density has a maximum there."], "values": {"mean_charges_e": {"Zr": 0.52, "Ag": -1.61, "O": -1.5}, "charges_of_unlike_sites_e": {"Zr1": 0.22, "Zr2": 0.48, "Zr3": 0.85}, "mean_basin_volumes_Å3": {"Zr": 20.5, "Ag": 26.3, "O": 10.5}}, "structure": {"cell": {"a": 5.105, "b": 5.803, "c": 5.933, "alpha": 98.6, "beta": 112.98, "gamma": 89.57}, "sites": [["Zr", "2i", 0.0939, 0.6228, 0.2534], ["Zr", "2i", 0.2757, 0.1719, 0.5264], ["Zr", "2i", 0.4328, 0.7067, 0.8468], ["Ag", "1a", 0, 0, 0], ["O", "1h", 0.5, 0.5, 0.5]], "relaxed_in": "r²SCAN", "starting_structure": "a calculated one from the Alexandria database"}, "ground_state": {"method": "r²SCAN", "program": "our DFT code", "energy_above_hull_meV_per_atom": 109, "magnetic_order": "none"}, "run_times": {"this_property": ["Our DFT code, r²SCAN single point with Bader charges (8 atoms, 630 k-points): 26 s on 16 vCPUs (Intel Xeon)."]}}